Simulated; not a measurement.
{"formula": "La2Zr2O7", "space_group": "Fd-3m", "property": "a first look at the mean thermal expansion and, from orthorhombic up, each axis's", "method": {"name": "quasi-harmonic phonons in a learned potential, starting from the crystal as relaxed in r²SCAN", "program": "the learned potential PET-MAD", "settings": {"potential": "PET-MAD"}, "run_in": "PET-MAD", "by_quantity": ["bulk modulus: PET-MAD, Reuss's bound at 300 K, on a structure that the potential relaxed and DFT didn't", "Grüneisen parameter, linear thermal expansion: PET-MAD, quasi-harmonic to first order, on a structure that the potential relaxed and DFT didn't, at 300 K", "heat capacity: PET-MAD, quasi-harmonic to first order, at constant pressure, on a structure that the potential relaxed and DFT didn't, at 300 K", "mean linear thermal expansion: PET-MAD, quasi-harmonic to first order, on a structure that the potential relaxed and DFT didn't"], "in_general": "The potential, not DFT, relaxes the crystal, whose phonons are calculated with it pulled and pushed. Grüneisen's relation gives the expansion, at the volume of 0 K. A potential's phonons can change erratically with strain. Which axis expands most is often wrong. The potential gives the forces and stresses. Our own scripts relax the crystal and take its compliance and force constants by finite differences, phonopy interpolates those, and the scripts sum over the modes.", "caveats": ["This first-order formula was chosen here over the full quasi-harmonic one because it matched measured expansions better, and this crystal may have been among those compared."]}, "values": {"mean_linear_thermal_expansion_at_300_K_by_a_learned_potential_in_10⁻⁶/K": 11.5, "mean_linear_thermal_expansion_from_300_to_1000_K_by_a_learned_potential_in_10⁻⁶/K": 12.7, "mean_Grüneisen_parameter_at_300_K_by_a_learned_potential": 2.24, "thermal_pressure_coefficient_at_300_K_by_a_learned_potential_in_MPa/K": 5.28, "Reuss_bulk_modulus_at_300_K_by_a_learned_potential_in_GPa": "148.6 (and 158.2 at 0 K without vibrations)", "heat_capacity_at_constant_pressure_at_300_K_by_a_learned_potential_in_J/(K·mol_of_atoms)": 20.9, "thermal_expansion_along_a_at_300_K_by_a_learned_potential_in_10⁻⁶/K": 11.5, "thermal_expansion_along_b_at_300_K_by_a_learned_potential_in_10⁻⁶/K": 11.5, "thermal_expansion_along_c_at_300_K_by_a_learned_potential_in_10⁻⁶/K": 11.5}, "structure": {"origin_choice": 2, "cell": {"a": 10.814}, "sites": [["La", "16c", 0, 0, 0], ["Zr", "16d", 0.5, 0.5, 0.5], ["O", "8a", 0.125, 0.125, 0.125], ["O", "48f", 0.4184, 0.125, 0.125]], "relaxed_in": "r²SCAN", "starting_structure": "a measured one from the Crystallography Open Database"}, "notes_on_the_results": {"notes": ["Thermal expansion, quasi-harmonic to first order, in the learned potential PET-MAD, which learned r²SCAN. The potential itself relaxed the crystal, to 14.30 Å³ per atom, and every value here is for that structure, which DFT didn't relax. The phonons are on a dense mesh, with the crystal pulled and pushed a little. It leaves out electrons, spins, defects, melting and other changes of phase, and any anharmonicity beyond the modes' shift with strain.", "At 300 K the mean linear coefficient is 11.5 × 10⁻⁶/K. The mean coefficient is 6.8 at 100 K, 10.0 at 200 K, 12.2 at 400 K, 12.5 at 500 K, 12.9 at 700 K, 13.1 at 1000 K and 13.2 at 1300 K, and averages 12.7 from 300 to 1000 K. The modes and the stiffness are kept as at 0 K, so a real crystal's coefficient usually rises further when hot.", "At 300 K the coefficient is the mean Grüneisen parameter, 2.24, times the heat capacity, 2.36 J/(K cm³), over three times the bulk modulus, 153.4 GPa by Reuss's bound, all at the volume that zero-point motion gives at 0 K. The first two multiply to the thermal pressure coefficient, by which the pressure rises at fixed volume: 5.28 MPa/K.", "The lowest third of the modes, at 121 cm⁻¹ on average and with 47% of their kinetic energy on La, have a Grüneisen parameter of 3.18, and add 6.4 × 10⁻⁶/K to the mean coefficient. For the middle third (279 cm⁻¹, 72% on O) those are 1.65 and 3.0, and for the highest (506 cm⁻¹, 95% on O) 1.60 and 2.1.", "Zero-point motion changes the static crystal's volume by +0.69%, and warming to 300 K by a further +0.69%. That takes the bulk modulus from the static crystal's 158.2 GPa to 148.6. The heat capacity at 300 K is 20.4 J/(K·mol of atoms) at constant volume, and 20.9 at constant pressure."]}, "run_times": {"this_calculation": ["The learned potential PET-MAD, relaxation (22 atoms): 17 s on 4 vCPUs (AMD EPYC).", "The learned potential PET-MAD, relaxation, and quasi-harmonic phonons in supercells (22-atom unit cell): 4.1 min on 4 vCPUs (AMD EPYC).", "Together these used 18 vCPU-minutes."]}}